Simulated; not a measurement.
{"material": "amorphous Sr₀.₈Si₀.₂O₁.₂ on InP", "family": "amorphous insulators on silicon, germanium and other cubic channels", "design": {"channel": "InP", "host": "Sr", "guest": "Si", "share": 0.2, "nitrogen": 0}, "what": "one cell of amorphous Sr₀.₈Si₀.₂O₁.₂", "formula": "Sr36O54Si9", "method": "Quenched from the melt with the learned potential PET-MAD, which also gave the vibrations, and relaxed with its cell in r²SCAN (our DFT code). The gap with vibrations is from one snapshot, so its difference from the gap at rest is noisy. A gap is at Γ. It passes over one filled level for every 20 anions, and up to as many empty ones that are spread over fewer than ten atoms. Our DFT code is version 0.2.0, and VASP is version 6.6.1, in our patched build r10. PET-MAD gives forces in two ways, as the gradient of its energy and by a quicker direct prediction, which needn't agree with it. This cell was quenched with the gradient, and the glasses in the method's own check against measurements with the direct forces. The optical permittivity is from r²SCAN in VASP.", "check_against_measurements": {"summary": "This method failed its check, against internal photoemission from one group on 12 channels and photoemission from seven groups on silicon. Between channels, a change in the insulator's conduction edge over the channel's valence edge was 0.68 eV off (root mean square), where 0.5 was allowed and predicting no change gives 0.70. A change of insulator was 0.69 eV off for electrons, against 0.64, and 0.87 for holes, against 0.92. Without silica, both were about twice as far off as predicting no change. Against internal photoemission, the conduction edges of insulators other than silica lay 0.5 eV too low on silicon, on average, and 0.5 eV too high on germanium. Barriers for holes were 0.7 eV too high on average, and Al₂O₃'s and HfO₂'s on silicon 0.9 to 2.3 eV too high. Nine of the alloy channels weren't compared, SiGe among them. The channel's gap, which the barrier for electrons subtracts, is unchecked, as are the density, the permittivity and the bonds.", "properties": {}}, "caveats": ["By our own rule, a cell is partly crystallised if its cations' strongest Bragg peak is over half a perfect crystal's. Glassy ones have 0.15 to 0.4 of it, and some lie between.", "The hybrid's gaps of these glasses can miss those of real films by about 2 eV either way. Silica's is 9.9 eV against a measured 8.9 (Afanas'ev and Stesmans, 2000)."], "quench_ps": 13.8, "partly_crystallised": false, "density_g_cm3": 4.093, "optical_permittivity_zz": 3.036, "gap_ev": {"r2scan": 2.807, "hse06": 3.776, "dielectric_dependent_pbe0": 5.164, "dielectric_dependent_pbe0_with_vibrations": 5.075}, "cations": {"Si": {"anions_around": 4.0, "median_bond_angstrom": 1.638}, "Sr": {"anions_around": 5.694, "median_bond_angstrom": 2.541}}, "largest_force_left_ev_angstrom": 0.056, "structure_from_learned_potential": {"lattice_angstrom": [[11.985, 0.0, 0.0], [0.0, 11.985, 0.0], [0.0, 0.0, 11.985]], "sites_fractional": [["O", 0.2963, 0.4434, 0.4408], ["Sr", 0.127, 0.3416, 0.365], ["Sr", 0.4923, 0.8061, 0.7233], ["Sr", 0.0517, 0.0658, 0.1983], ["Sr", 0.8248, 0.0769, 0.9737], ["O", 0.0614, 0.8589, 0.5009], ["Sr", 0.3111, 0.8344, 0.1987], ["Sr", 0.1638, 0.8385, 0.7007], ["Si", 0.0064, 0.6379, 0.829], ["Sr", 0.7282, 0.303, 0.8269], ["O", 0.541, 0.464, 0.3094], ["O", 0.2502, 0.9351, 0.4308], ["Sr", 0.232, 0.0543, 0.9247], ["Sr", 0.2344, 0.5098, 0.9158], ["O", 0.0158, 0.039, 0.9322], ["O", 0.7716, 0.2603, 0.0447], ["O", 0.459, 0.0198, 0.5045], ["O", 0.561, 0.1866, 0.7763], ["Sr", 0.1197, 0.0838, 0.5153], ["O", 0.0653, 0.3007, 0.5656], ["Sr", 0.8679, 0.2411, 0.4996], ["Si", 0.356, 0.0249, 0.4167], ["O", 0.4254, 0.6971, 0.2848], ["O", 0.6361, 0.6327, 0.0872], ["O", 0.7166, 0.8199, 0.414], ["Sr", 0.3561, 0.1458, 0.661], ["O", 0.4571, 0.102, 0.9535], ["Sr", 0.9517, 0.3467, 0.0268], ["O", 0.4641, 0.9954, 0.7598], ["Sr", 0.8047, 0.6253, 0.9921], ["O", 0.2527, 0.253, 0.0086], ["O", 0.7654, 0.3904, 0.6223], ["Sr", 0.9357, 0.7072, 0.4057], ["O", 0.5974, 0.6631, 0.5373], ["Sr", 0.681, 0.4682, 0.4505], ["O", 0.0236, 0.6257, 0.9647], ["O", 0.2086, 0.9853, 0.1105], ["Sr", 0.8127, 0.8532, 0.7547], ["O", 0.8845, 0.5849, 0.8016], ["Sr", 0.3898, 0.1283, 0.1422], ["O", 0.1738, 0.4478, 0.0997], ["Sr", 0.0499, 0.8535, 0.9933], ["Sr", 0.3954, 0.6215, 0.4548], ["O", 0.432, 0.454, 0.026], ["Sr", 0.4306, 0.3043, 0.9013], ["O", 0.7953, 0.5805, 0.3361], ["Si", 0.2033, 0.3147, 0.1185], ["O", 0.4223, 0.8101, 0.9978], ["O", 0.251, 0.7437, 0.5371], ["Si", 0.3094, 0.7595, 0.9436], ["O", 0.8319, 0.8519, 0.0206], ["O", 0.3452, 0.6741, 0.8409], ["Sr", 0.6153, 0.847, 0.0034], ["O", 0.3149, 0.3354, 0.7497], ["O", 0.2438, 0.6908, 0.0447], ["O", 0.6631, 0.4705, 0.8907], ["O", 0.0854, 0.2605, 0.1619], ["O", 0.9849, 0.121, 0.3811], ["O", 0.917, 0.8141, 0.2242], ["Sr", 0.7076, 0.5737, 0.7171], ["O", 0.5563, 0.1849, 0.2383], ["O", 0.0031, 0.5126, 0.327], ["O", 0.8284, 0.3655, 0.3286], ["O", 0.2282, 0.8532, 0.8896], ["O", 0.8096, 0.7168, 0.5849], ["Sr", 0.2165, 0.4356, 0.6216], ["Sr", 0.0793, 0.6172, 0.1624], ["Sr", 0.626, 0.6879, 0.2714], ["Sr", 0.8701, 0.9692, 0.4523], ["O", 0.1889, 0.0464, 0.7043], ["Si", 0.8764, 0.485, 0.2817], ["Sr", 0.5971, 0.9902, 0.3355], ["O", 0.1564, 0.7515, 0.3283], ["Si", 0.8235, 0.8854, 0.1559], ["O", 0.2971, 0.1469, 0.4389], ["Si", 0.5359, 0.0704, 0.8476], ["O", 0.8518, 0.0199, 0.1664], ["Si", 0.6918, 0.7655, 0.535], ["Sr", 0.6334, 0.4195, 0.111], ["O", 0.4007, 0.9973, 0.293], ["Sr", 0.5203, 0.6028, 0.9345], ["O", 0.6522, 0.8663, 0.6179], ["Sr", 0.3692, 0.5209, 0.1975], ["O", 0.6489, 0.7359, 0.8312], ["O", 0.862, 0.0439, 0.6471], ["O", 0.6917, 0.8741, 0.1896], ["O", 0.6553, 0.0105, 0.8756], ["Sr", 0.4365, 0.2995, 0.3625], ["O", 0.9291, 0.2957, 0.8358], ["O", 0.0025, 0.7714, 0.8006], ["O", 0.2933, 0.3059, 0.221], ["Sr", 0.7546, 0.1924, 0.2396], ["Sr", 0.9535, 0.4229, 0.6927], ["Si", 0.1794, 0.8146, 0.4456], ["O", 0.725, 0.1086, 0.4361], ["Sr", 0.0104, 0.1327, 0.7584], ["O", 0.1004, 0.5642, 0.7612], ["O", 0.8773, 0.4971, 0.1457], ["Sr", 0.6453, 0.0654, 0.6158]]}, "structure_after_r2scan": {"lattice_angstrom": [[12.02, 0.36, 0.079], [0.36, 12.053, -0.244], [0.079, -0.244, 11.976]], "sites_fractional": [["O", 0.2976, 0.4496, 0.4393], ["Sr", 0.1237, 0.3508, 0.3595], ["Sr", 0.4892, 0.831, 0.6891], ["Sr", 0.0578, 0.0816, 0.1736], ["Sr", 0.8047, 0.0656, 0.993], ["O", 0.0447, 0.8614, 0.4931], ["Sr", 0.3057, 0.8272, 0.1986], ["Sr", 0.1475, 0.851, 0.6915], ["Si", 0.002, 0.6459, 0.8264], ["Sr", 0.7339, 0.3095, 0.8245], ["O", 0.5472, 0.4399, 0.307], ["O", 0.2307, 0.933, 0.418], ["Sr", 0.2739, 0.0363, 0.9216], ["Sr", 0.2246, 0.514, 0.9138], ["O", 0.9986, 0.0557, 0.9618], ["O", 0.7621, 0.2566, 0.0487], ["O", 0.4341, 0.9613, 0.5235], ["O", 0.5744, 0.181, 0.7819], ["Sr", 0.1136, 0.1005, 0.5223], ["O", 0.0705, 0.3177, 0.556], ["Sr", 0.8771, 0.2474, 0.4964], ["Si", 0.3498, 0.9985, 0.4253], ["O", 0.4199, 0.6832, 0.2825], ["O", 0.631, 0.6513, 0.0839], ["O", 0.7351, 0.8179, 0.4143], ["Sr", 0.362, 0.1389, 0.6607], ["O", 0.5, 0.098, 0.9761], ["Sr", 0.9442, 0.33, 0.0318], ["O", 0.4548, 0.005, 0.786], ["Sr", 0.8056, 0.6213, 0.9968], ["O", 0.2621, 0.2443, 0.0072], ["O", 0.761, 0.3925, 0.6224], ["Sr", 0.9245, 0.7015, 0.4072], ["O", 0.5924, 0.6866, 0.5294], ["Sr", 0.6776, 0.4728, 0.4482], ["O", 0.0202, 0.6288, 0.9602], ["O", 0.2255, 0.992, 0.1086], ["Sr", 0.7968, 0.8239, 0.7741], ["O", 0.8761, 0.6107, 0.7977], ["Sr", 0.3947, 0.1117, 0.1574], ["O", 0.1891, 0.4499, 0.1011], ["Sr", 0.0484, 0.8566, 0.9904], ["Sr", 0.3893, 0.6272, 0.457], ["O", 0.448, 0.4524, 0.0266], ["Sr", 0.4304, 0.2974, 0.909], ["O", 0.7823, 0.5807, 0.3315], ["Si", 0.2118, 0.3151, 0.1166], ["O", 0.4064, 0.81, 0.9965], ["O", 0.2377, 0.7491, 0.5297], ["Si", 0.2981, 0.7584, 0.9386], ["O", 0.822, 0.8509, 0.0149], ["O", 0.336, 0.6602, 0.8452], ["Sr", 0.5981, 0.8502, 0.0023], ["O", 0.3232, 0.3334, 0.7485], ["O", 0.2233, 0.7068, 0.0393], ["O", 0.6801, 0.4824, 0.8941], ["O", 0.0924, 0.2727, 0.1588], ["O", 0.9996, 0.1315, 0.3667], ["O", 0.9057, 0.7835, 0.2082], ["Sr", 0.6995, 0.5756, 0.7161], ["O", 0.5498, 0.1591, 0.2667], ["O", 0.9937, 0.5139, 0.3176], ["O", 0.829, 0.3668, 0.3254], ["O", 0.2215, 0.8529, 0.8772], ["O", 0.8048, 0.6977, 0.5842], ["Sr", 0.2207, 0.437, 0.622], ["Sr", 0.0719, 0.6237, 0.161], ["Sr", 0.6199, 0.7016, 0.2716], ["Sr", 0.8908, 0.9773, 0.4001], ["O", 0.1946, 0.0511, 0.7112], ["Si", 0.8688, 0.4836, 0.2763], ["Sr", 0.5986, 0.9868, 0.3595], ["O", 0.1467, 0.7483, 0.3199], ["Si", 0.8174, 0.8733, 0.1536], ["O", 0.3108, 0.1303, 0.4536], ["Si", 0.5524, 0.0687, 0.8515], ["O", 0.8569, 0.001, 0.1842], ["Si", 0.6994, 0.7695, 0.5332], ["Sr", 0.6417, 0.4331, 0.1067], ["O", 0.4067, 0.9728, 0.3032], ["Sr", 0.5155, 0.6067, 0.9341], ["O", 0.6698, 0.8783, 0.6176], ["Sr", 0.3729, 0.5046, 0.2046], ["O", 0.6253, 0.7395, 0.8219], ["O", 0.9053, 0.0923, 0.6311], ["O", 0.6853, 0.8781, 0.1898], ["O", 0.6723, 0.9961, 0.8528], ["Sr", 0.4322, 0.2941, 0.3735], ["O", 0.9323, 0.3161, 0.8365], ["O", 0.0024, 0.7786, 0.8027], ["O", 0.2985, 0.2993, 0.2212], ["Sr", 0.7355, 0.1976, 0.2498], ["Sr", 0.9493, 0.4323, 0.6896], ["Si", 0.1648, 0.8158, 0.4372], ["O", 0.7355, 0.1106, 0.4395], ["Sr", 0.0222, 0.1413, 0.786], ["O", 0.0931, 0.5642, 0.7549], ["O", 0.8642, 0.488, 0.1403], ["Sr", 0.7095, 0.0728, 0.6326]]}, "run_times": ["r²SCAN and HSE06 on the channel's crystal in our DFT code (8 atoms): 28 s on 16 vCPUs (AMD EPYC).", "melt and quench of the insulator on the channel with PET-MAD, 10 runs (243 atoms): 553 to 802 s each on 16 vCPUs (Intel Xeon).", "r²SCAN relaxation of the stack in our DFT code, 10 runs (243 atoms): 340 to 906 s each on 16 vCPUs (AMD EPYC, Intel Xeon).", "melt, quench and vibrations of the glass with PET-MAD, on its energy's gradient, 6 runs (99 atoms): 2,998 to 3,094 s each on 4 vCPUs (AMD EPYC).", "r²SCAN relaxation of the glass in our DFT code, 6 runs (99 atoms): 210 to 465 s each on 16 vCPUs (AMD EPYC, Intel Xeon).", "levels of the glass in our DFT code, once with HSE06 and twice with dielectric-dependent PBE0, 6 runs (99 atoms): 215 to 635 s each on 16 vCPUs (AMD EPYC, Intel Xeon)."]}